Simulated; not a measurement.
{"series": "Cu(111) | 4 atomic planes of Ta(110) | another conductor", "what_changes": "that conductor, and with it the match of the lattices", "about": "These values are gathered from the members' own records, and the series may have further members that aren't given here. A pair of members is compared in the methods that have both. The methods disagree on it if two put it in opposite orders, each by more than any stated margin, and it's otherwise too close to tell if one is within that margin. Signs are counted likewise. A percentage is null where the mean size is within the margin. Agreement between methods doesn't show that they're right.", "quantities": [{"quantity": "the specific resistance at 300 K, in fΩ m²", "methods_and_checks": ["Landauer transmission at zero bias between perfect leads, by plane-wave DFT, with every method on one structure. The value is 1/G − (1/G₁ + 1/G₂)/2, where G₁ and G₂ are the ballistic conductances of the two leads alone. This method missed its lab check. On sharp joins of 27 pairs of elemental metals, the main method differed from the resistances measured in cold, mostly sputtered multilayers by a factor of 1.8 on average, with 16 too high, and several off by over threefold. A magnet counted by a quarter of the sum of its two spins' resistances. Without the 4 pairs that mix most in those samples the mean factor was 1.6. Where two pairs' measurements differ by over 75%, it ordered them rightly 83% of the time. Through a layer of h-BN it was many orders of magnitude under the one measurement, whose transferred sheet may not have been in clean contact. We found no usable measurement for a conducting liner, a residue or a compound's join."], "members": [{"member": "Cu(111)", "note": "14:10:14 cells of Cu:Ta:Cu, with their closest rows 9° apart and strains of up to 2.1%.", "r²SCAN": 1.41, "PBEsol": 1.27, "LAK": 1.63}, {"member": "Mo(110)", "note": "7:7:9 cells of Mo:Ta:Cu, with their closest rows 0° and 6° apart and strains of up to 3.9%. Other forms, in r²SCAN: 2.21 (0.02 J/m² higher).", "r²SCAN": 2.12, "PBEsol": 2.05, "LAK": 2.18}, {"member": "Ru(0001)", "note": "25:18:22 cells of Cu:Ta:Ru, with their closest rows 10° and 5° apart and strains of up to 1.4%. Other forms, in r²SCAN: 1.87 (0.02 J/m² higher).", "r²SCAN": 1.85, "PBEsol": 1.72, "LAK": 2.05}, {"member": "W(110)", "note": "7:7:9 cells of W:Ta:Cu, with their closest rows 0° and 6° apart and strains of up to 3.8%. Other forms, in r²SCAN: 3.76 (0.02 J/m² higher).", "r²SCAN": 3.6, "PBEsol": 3.3, "LAK": 4.61, "PBEsol+SOC": 3.78}], "agreement": {"margin": 0.02, "all methods": {"on_each_member's_sign": {"agree": 4, "disagree": 0}, "on_each_pair's_order": {"agree": 6, "disagree": 0}}, "PBEsol against r²SCAN": {"on_each_member's_sign": {"agree": 4, "disagree": 0}, "on_each_pair's_order": {"agree": 6, "disagree": 0}, "mean_difference": -0.16, "mean_absolute_difference_as_percent_of_the_mean_size": 7.1, "mean_absolute_difference_in_changes_between_members_as_percent_of_their_mean_size": 10.2}, "LAK against r²SCAN": {"on_each_member's_sign": {"agree": 4, "disagree": 0}, "on_each_pair's_order": {"agree": 6, "disagree": 0}, "mean_difference": 0.372, "mean_absolute_difference_as_percent_of_the_mean_size": 16.6, "mean_absolute_difference_in_changes_between_members_as_percent_of_their_mean_size": 42.0}}}, {"quantity": "the work of adhesion (the least, where several interfaces were parted), in J/m²", "methods_and_checks": ["Plane-wave DFT, at 0 K, with the other methods as single points. Works of adhesion missed our lab check, on 12 similar pairs, nearly all with Cu. Clean cells at 0 K differed from the measurements, most of which were made hot, by 99% of their size on average (10 too high)."], "members": [{"member": "Cu(111)", "note": "14:10:14 cells of Cu:Ta:Cu, with their closest rows 9° apart and strains of up to 2.1%.", "r²SCAN": 3.49, "PBEsol": 3.61, "RPBE": 2.76}, {"member": "Mo(110)", "note": "7:7:9 cells of Mo:Ta:Cu, with their closest rows 0° and 6° apart and strains of up to 3.9%.", "r²SCAN": 3.64, "PBEsol": 3.77, "RPBE": 2.91}, {"member": "Ru(0001)", "note": "25:18:22 cells of Cu:Ta:Ru, with their closest rows 10° and 5° apart and strains of up to 1.4%.", "r²SCAN": 3.51, "PBEsol": 3.63, "RPBE": 2.79}, {"member": "W(110)", "note": "7:7:9 cells of W:Ta:Cu, with their closest rows 0° and 6° apart and strains of up to 3.8%.", "r²SCAN": 3.63, "PBEsol": 3.75, "RPBE": 2.9}], "agreement": {"margin": 0.05, "all methods": {"on_each_member's_sign": {"agree": 4, "disagree": 0}, "on_each_pair's_order": {"agree": 4, "disagree": 0, "too_close_to_tell": 2}}, "PBEsol against r²SCAN": {"on_each_member's_sign": {"agree": 4, "disagree": 0}, "on_each_pair's_order": {"agree": 4, "disagree": 0, "too_close_to_tell": 2}, "mean_difference": 0.122, "mean_absolute_difference_as_percent_of_the_mean_size": 3.4, "mean_absolute_difference_in_changes_between_members_as_percent_of_their_mean_size": 5.3}, "RPBE against r²SCAN": {"on_each_member's_sign": {"agree": 4, "disagree": 0}, "on_each_pair's_order": {"agree": 4, "disagree": 0, "too_close_to_tell": 2}, "mean_difference": -0.728, "mean_absolute_difference_as_percent_of_the_mean_size": 20.4, "mean_absolute_difference_in_changes_between_members_as_percent_of_their_mean_size": 5.3}}}]}